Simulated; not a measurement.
{"series": "H beside B on the Si site of Si₀.₇₅Ge₀.₂₅ in a stack of HfO₂/SiO₂ on Si₀.₇₅Ge₀.₂₅(001), by its depth at interface 1, the upper (001) face of Si₀.₇₅Ge₀.₂₅ under SiO₂", "what_changes": "its depth, and with it the local bonds and strain, which differ from site to site", "about": "These values are gathered from the members' own records, and the series may have further members that aren't given here. A pair of members is compared in the methods that have both. The methods disagree on it if two put it in opposite orders, each by more than any stated margin, and it's otherwise too close to tell if one is within that margin. Signs are counted likewise. A percentage is null where the mean size is within the margin. Agreement between methods doesn't show that they're right.", "quantities": [{"quantity": "the binding energy against the free atoms or radicals, in eV, with the Fermi level at mid-gap in Si₀.₇₅Ge₀.₂₅", "methods_and_checks": ["Plane-wave PAW DFT, with waves that fade out about a cutoff of 510 eV and end at 561, the one k-point (¼, ¼, ¼) and 0.01 eV of Gaussian smearing. The meta-GGA r²SCAN and the screened hybrid HSE06 each relaxed all the atoms, at a fixed lattice. The learned potential PET-MAD proposed the forms. Each defect is in its lowest held charge, and a group such as OH is whole unless a note says otherwise. A layer's band edges are calculated apart, in the same functional on a k-mesh, and lined up by the potential at its inner atoms. They are the bulk material's, and lack a thin layer's confinement, though a monolayer's are those of the lone sheet. A crystal's have r²SCAN's shift from spin–orbit coupling, which nothing else has, and a glass's lie in the tails of its bands. Against 10 measured activation energies of H₂'s reaction with dangling bonds and of the H's loss, with zero-point terms, HSE06 was 0.35 eV off on average (16% of their size). That missed our marks, but beat predicting no change between like cases. The others' mean misses were: HISS 0.36 eV (17%), r²SCAN 0.39 eV (18%). At the Si and Ge of a channel, its barriers counted from H₂ in the gas were on average 0.33 eV too low (21%), and its energies to free an H atom 0.48 eV too high (18%). Some of the measured barriers count from H₂ dissolved in the oxide, which could move that first error by 0.1 eV (6%) either way. Those are all in Si, SiGe, SiC or SiO₂, and no other material's, passivant's or step's energy was checked. r²SCAN's anharmonic X–H stretches were on average 2.6% from 12 measured ones, some of them on free surfaces. That failed our check, as it did no better between like cases than predicting no change. Against 10 measured levels of dangling bonds at Si and SiC under SiO₂, HSE06 was 0.58 eV off on average (28% of the gap). That failed our check, as it did no better between like cases than predicting no change. On Si its +1/0 levels were on average 0.31 eV too low (28%), and its 0/−1 levels 0.13 eV too high (12%). On SiC those of a C adatom over a second-layer C, which may not be the measured centre, were 2.01 eV too high (62%). Against 46 measured levels of main-group defects in bulk crystals, placed in the middle of such stacks' channels, HSE06 gave a value for 43, and was 0.13 eV off on average (7% of the gap). That missed our marks, but beat predicting no change between like cases. Against 24 measured levels of transition metals placed likewise, HSE06 was 0.18 eV off on average (13% of the gap). That passed our check. Against 9 measured levels in insulators, which are less surely assigned, HSE06 gave a value for 7, and was 0.54 eV off on average (8% of the insulator's calculated gap), mostly too low. That missed our marks, but beat predicting no change between like cases. Against 36 measured valence offsets at insulators, HSE06 was 0.73 eV off on average (36% of their size), mostly too low. That missed our marks, but beat predicting no change between like cases. HSE06's isotropic hyperfine couplings were a median of 22% from 9 measured ones. That missed our marks, but beat predicting no change between like cases. For HfO₂/SiO₂ on Si₀.₇₅Ge₀.₂₅(001), the HSE06 barrier for holes from amorphous HfO₂ into amorphous SiO₂, as a mean over its interfaces, is 0.54 eV (53%) under the median of 2 laboratories' measurements. "], "members": [{"member": "at a depth of 0.0 Å (Si95, which was bonded to two O and two Si)", "note": "At mid-gap HSE06 has the charge −1 when bare, and 0 with the passivant. Bare: In HSE06 these atoms have left their sites in the clean stack, by up to 2.0 Å: in charge +1, O106. The energies and levels of such a charge include that rearrangement.", "HSE06": 3.04, "HISS": 3.26, "r²SCAN": 3.02}, {"member": "at a depth of 3.1 Å (Si77, which was bonded to four Si)", "note": "At mid-gap HSE06 has the charge −1 when bare, and 0 with the passivant.", "HSE06": 1.72, "HISS": 1.87, "r²SCAN": 1.78}, {"member": "at a depth of 7.3 Å (Si52, which was bonded to two Ge and two Si)", "note": "At mid-gap HSE06 has the charge −1 when bare, and 0 with the passivant. In HSE06's charge −2 the passivant isn't bonded to B290, as it is in the rest. A level between the two sorts moves the passivant, which may have a barrier.", "HSE06": 1.6, "HISS": 1.75, "r²SCAN": 1.66}], "agreement": {"margin": 0.05, "all methods": {"on_each_member's_sign": {"agree": 3, "disagree": 0}, "on_each_pair's_order": {"agree": 3, "disagree": 0}}, "HISS against HSE06": {"on_each_member's_sign": {"agree": 3, "disagree": 0}, "on_each_pair's_order": {"agree": 3, "disagree": 0}, "mean_difference": 0.173, "mean_absolute_difference_as_percent_of_the_mean_size": 8.2, "mean_absolute_difference_in_changes_between_members_as_percent_of_their_mean_size": 4.9}, "r²SCAN against HSE06": {"on_each_member's_sign": {"agree": 3, "disagree": 0}, "on_each_pair's_order": {"agree": 3, "disagree": 0}, "mean_difference": 0.0333, "mean_absolute_difference_as_percent_of_the_mean_size": 2.2, "mean_absolute_difference_in_changes_between_members_as_percent_of_their_mean_size": 5.6}}}, {"quantity": "the energy that passivation takes up, in eV, with atoms exchanged with their elements and the Fermi level at mid-gap in Si₀.₇₅Ge₀.₂₅", "methods_and_checks": ["Plane-wave PAW DFT, with waves that fade out about a cutoff of 510 eV and end at 561, the one k-point (¼, ¼, ¼) and 0.01 eV of Gaussian smearing. The meta-GGA r²SCAN and the screened hybrid HSE06 each relaxed all the atoms, at a fixed lattice. The learned potential PET-MAD proposed the forms. Each defect is in its lowest held charge, and a group such as OH is whole unless a note says otherwise. A layer's band edges are calculated apart, in the same functional on a k-mesh, and lined up by the potential at its inner atoms. They are the bulk material's, and lack a thin layer's confinement, though a monolayer's are those of the lone sheet. A crystal's have r²SCAN's shift from spin–orbit coupling, which nothing else has, and a glass's lie in the tails of its bands. Against 10 measured activation energies of H₂'s reaction with dangling bonds and of the H's loss, with zero-point terms, HSE06 was 0.35 eV off on average (16% of their size). That missed our marks, but beat predicting no change between like cases. The others' mean misses were: HISS 0.36 eV (17%), r²SCAN 0.39 eV (18%). At the Si and Ge of a channel, its barriers counted from H₂ in the gas were on average 0.33 eV too low (21%), and its energies to free an H atom 0.48 eV too high (18%). Some of the measured barriers count from H₂ dissolved in the oxide, which could move that first error by 0.1 eV (6%) either way. Those are all in Si, SiGe, SiC or SiO₂, and no other material's, passivant's or step's energy was checked. r²SCAN's anharmonic X–H stretches were on average 2.6% from 12 measured ones, some of them on free surfaces. That failed our check, as it did no better between like cases than predicting no change. Against 10 measured levels of dangling bonds at Si and SiC under SiO₂, HSE06 was 0.58 eV off on average (28% of the gap). That failed our check, as it did no better between like cases than predicting no change. On Si its +1/0 levels were on average 0.31 eV too low (28%), and its 0/−1 levels 0.13 eV too high (12%). On SiC those of a C adatom over a second-layer C, which may not be the measured centre, were 2.01 eV too high (62%). Against 46 measured levels of main-group defects in bulk crystals, placed in the middle of such stacks' channels, HSE06 gave a value for 43, and was 0.13 eV off on average (7% of the gap). That missed our marks, but beat predicting no change between like cases. Against 24 measured levels of transition metals placed likewise, HSE06 was 0.18 eV off on average (13% of the gap). That passed our check. Against 9 measured levels in insulators, which are less surely assigned, HSE06 gave a value for 7, and was 0.54 eV off on average (8% of the insulator's calculated gap), mostly too low. That missed our marks, but beat predicting no change between like cases. Against 36 measured valence offsets at insulators, HSE06 was 0.73 eV off on average (36% of their size), mostly too low. That missed our marks, but beat predicting no change between like cases. HSE06's isotropic hyperfine couplings were a median of 22% from 9 measured ones. That missed our marks, but beat predicting no change between like cases. For HfO₂/SiO₂ on Si₀.₇₅Ge₀.₂₅(001), the HSE06 barrier for holes from amorphous HfO₂ into amorphous SiO₂, as a mean over its interfaces, is 0.54 eV (53%) under the median of 2 laboratories' measurements. "], "members": [{"member": "at a depth of 0.0 Å (Si95, which was bonded to two O and two Si)", "note": "At mid-gap HSE06 has the charge −1 when bare, and 0 with the passivant. Bare: In HSE06 these atoms have left their sites in the clean stack, by up to 2.0 Å: in charge +1, O106. The energies and levels of such a charge include that rearrangement.", "HSE06": -0.77, "HISS": -0.99, "r²SCAN": -0.69}, {"member": "at a depth of 3.1 Å (Si77, which was bonded to four Si)", "note": "At mid-gap HSE06 has the charge −1 when bare, and 0 with the passivant.", "HSE06": 0.55, "HISS": 0.39, "r²SCAN": 0.56}, {"member": "at a depth of 7.3 Å (Si52, which was bonded to two Ge and two Si)", "note": "At mid-gap HSE06 has the charge −1 when bare, and 0 with the passivant. In HSE06's charge −2 the passivant isn't bonded to B290, as it is in the rest. A level between the two sorts moves the passivant, which may have a barrier.", "HSE06": 0.67, "HISS": 0.52, "r²SCAN": 0.67}], "agreement": {"margin": 0.05, "all methods": {"on_each_member's_sign": {"agree": 3, "disagree": 0}, "on_each_pair's_order": {"agree": 3, "disagree": 0}}, "HISS against HSE06": {"on_each_member's_sign": {"agree": 3, "disagree": 0}, "on_each_pair's_order": {"agree": 3, "disagree": 0}, "mean_difference": -0.177, "mean_absolute_difference_as_percent_of_the_mean_size": 26.6, "mean_absolute_difference_in_changes_between_members_as_percent_of_their_mean_size": 4.9}, "r²SCAN against HSE06": {"on_each_member's_sign": {"agree": 3, "disagree": 0}, "on_each_pair's_order": {"agree": 3, "disagree": 0}, "mean_difference": 0.03, "mean_absolute_difference_as_percent_of_the_mean_size": 4.5, "mean_absolute_difference_in_changes_between_members_as_percent_of_their_mean_size": 5.6}}}, {"quantity": "the level 0/−2 with the passivant, in eV over the valence edge of Si₀.₇₅Ge₀.₂₅", "methods_and_checks": ["Plane-wave PAW DFT, with waves that fade out about a cutoff of 510 eV and end at 561, the one k-point (¼, ¼, ¼) and 0.01 eV of Gaussian smearing. The meta-GGA r²SCAN and the screened hybrid HSE06 each relaxed all the atoms, at a fixed lattice. The learned potential PET-MAD proposed the forms. Each defect is in its lowest held charge, and a group such as OH is whole unless a note says otherwise. A layer's band edges are calculated apart, in the same functional on a k-mesh, and lined up by the potential at its inner atoms. They are the bulk material's, and lack a thin layer's confinement, though a monolayer's are those of the lone sheet. A crystal's have r²SCAN's shift from spin–orbit coupling, which nothing else has, and a glass's lie in the tails of its bands. Against 10 measured activation energies of H₂'s reaction with dangling bonds and of the H's loss, with zero-point terms, HSE06 was 0.35 eV off on average (16% of their size). That missed our marks, but beat predicting no change between like cases. The others' mean misses were: HISS 0.36 eV (17%), r²SCAN 0.39 eV (18%). At the Si and Ge of a channel, its barriers counted from H₂ in the gas were on average 0.33 eV too low (21%), and its energies to free an H atom 0.48 eV too high (18%). Some of the measured barriers count from H₂ dissolved in the oxide, which could move that first error by 0.1 eV (6%) either way. Those are all in Si, SiGe, SiC or SiO₂, and no other material's, passivant's or step's energy was checked. r²SCAN's anharmonic X–H stretches were on average 2.6% from 12 measured ones, some of them on free surfaces. That failed our check, as it did no better between like cases than predicting no change. Against 10 measured levels of dangling bonds at Si and SiC under SiO₂, HSE06 was 0.58 eV off on average (28% of the gap). That failed our check, as it did no better between like cases than predicting no change. On Si its +1/0 levels were on average 0.31 eV too low (28%), and its 0/−1 levels 0.13 eV too high (12%). On SiC those of a C adatom over a second-layer C, which may not be the measured centre, were 2.01 eV too high (62%). Against 46 measured levels of main-group defects in bulk crystals, placed in the middle of such stacks' channels, HSE06 gave a value for 43, and was 0.13 eV off on average (7% of the gap). That missed our marks, but beat predicting no change between like cases. Against 24 measured levels of transition metals placed likewise, HSE06 was 0.18 eV off on average (13% of the gap). That passed our check. Against 9 measured levels in insulators, which are less surely assigned, HSE06 gave a value for 7, and was 0.54 eV off on average (8% of the insulator's calculated gap), mostly too low. That missed our marks, but beat predicting no change between like cases. Against 36 measured valence offsets at insulators, HSE06 was 0.73 eV off on average (36% of their size), mostly too low. That missed our marks, but beat predicting no change between like cases. HSE06's isotropic hyperfine couplings were a median of 22% from 9 measured ones. That missed our marks, but beat predicting no change between like cases. For HfO₂/SiO₂ on Si₀.₇₅Ge₀.₂₅(001), the HSE06 barrier for holes from amorphous HfO₂ into amorphous SiO₂, as a mean over its interfaces, is 0.54 eV (53%) under the median of 2 laboratories' measurements. "], "members": [{"member": "at a depth of 0.0 Å (Si95, which was bonded to two O and two Si)", "note": "Bare: In HSE06 these atoms have left their sites in the clean stack, by up to 2.0 Å: in charge +1, O106. The energies and levels of such a charge include that rearrangement.", "HSE06": 1.66, "HISS": 1.99, "TASK": 1.66, "r²SCAN": 1.36}, {"member": "at a depth of 7.3 Å (Si52, which was bonded to two Ge and two Si)", "note": "In HSE06's charge −2 the passivant isn't bonded to B290, as it is in the rest. A level between the two sorts moves the passivant, which may have a barrier.", "HSE06": 1.09, "HISS": 1.43, "TASK": 1.1, "r²SCAN": 0.87}], "agreement": {"margin": 0.05, "HISS against HSE06": {"on_each_member's_sign": {"agree": 2, "disagree": 0}, "on_each_pair's_order": {"agree": 1, "disagree": 0}, "mean_difference": 0.335, "mean_absolute_difference_as_percent_of_the_mean_size": 24.4, "mean_absolute_difference_in_changes_between_members_as_percent_of_their_mean_size": 1.8}, "TASK against HSE06": {"on_each_member's_sign": {"agree": 2, "disagree": 0}, "on_each_pair's_order": {"agree": 1, "disagree": 0}, "mean_difference": 0.005, "mean_absolute_difference_as_percent_of_the_mean_size": 0.4, "mean_absolute_difference_in_changes_between_members_as_percent_of_their_mean_size": 1.8}, "r²SCAN against HSE06": {"on_each_member's_sign": {"agree": 2, "disagree": 0}, "on_each_pair's_order": {"agree": 1, "disagree": 0}, "mean_difference": -0.26, "mean_absolute_difference_as_percent_of_the_mean_size": 18.9, "mean_absolute_difference_in_changes_between_members_as_percent_of_their_mean_size": 14.0}}}, {"quantity": "the level 0/−1 with the passivant, in eV over the valence edge of Si₀.₇₅Ge₀.₂₅", "methods_and_checks": ["Plane-wave PAW DFT, with waves that fade out about a cutoff of 510 eV and end at 561, the one k-point (¼, ¼, ¼) and 0.01 eV of Gaussian smearing. The meta-GGA r²SCAN and the screened hybrid HSE06 each relaxed all the atoms, at a fixed lattice. The learned potential PET-MAD proposed the forms. Each defect is in its lowest held charge, and a group such as OH is whole unless a note says otherwise. A layer's band edges are calculated apart, in the same functional on a k-mesh, and lined up by the potential at its inner atoms. They are the bulk material's, and lack a thin layer's confinement, though a monolayer's are those of the lone sheet. A crystal's have r²SCAN's shift from spin–orbit coupling, which nothing else has, and a glass's lie in the tails of its bands. Against 10 measured activation energies of H₂'s reaction with dangling bonds and of the H's loss, with zero-point terms, HSE06 was 0.35 eV off on average (16% of their size). That missed our marks, but beat predicting no change between like cases. The others' mean misses were: HISS 0.36 eV (17%), r²SCAN 0.39 eV (18%). At the Si and Ge of a channel, its barriers counted from H₂ in the gas were on average 0.33 eV too low (21%), and its energies to free an H atom 0.48 eV too high (18%). Some of the measured barriers count from H₂ dissolved in the oxide, which could move that first error by 0.1 eV (6%) either way. Those are all in Si, SiGe, SiC or SiO₂, and no other material's, passivant's or step's energy was checked. r²SCAN's anharmonic X–H stretches were on average 2.6% from 12 measured ones, some of them on free surfaces. That failed our check, as it did no better between like cases than predicting no change. Against 10 measured levels of dangling bonds at Si and SiC under SiO₂, HSE06 was 0.58 eV off on average (28% of the gap). That failed our check, as it did no better between like cases than predicting no change. On Si its +1/0 levels were on average 0.31 eV too low (28%), and its 0/−1 levels 0.13 eV too high (12%). On SiC those of a C adatom over a second-layer C, which may not be the measured centre, were 2.01 eV too high (62%). Against 46 measured levels of main-group defects in bulk crystals, placed in the middle of such stacks' channels, HSE06 gave a value for 43, and was 0.13 eV off on average (7% of the gap). That missed our marks, but beat predicting no change between like cases. Against 24 measured levels of transition metals placed likewise, HSE06 was 0.18 eV off on average (13% of the gap). That passed our check. Against 9 measured levels in insulators, which are less surely assigned, HSE06 gave a value for 7, and was 0.54 eV off on average (8% of the insulator's calculated gap), mostly too low. That missed our marks, but beat predicting no change between like cases. Against 36 measured valence offsets at insulators, HSE06 was 0.73 eV off on average (36% of their size), mostly too low. That missed our marks, but beat predicting no change between like cases. HSE06's isotropic hyperfine couplings were a median of 22% from 9 measured ones. That missed our marks, but beat predicting no change between like cases. For HfO₂/SiO₂ on Si₀.₇₅Ge₀.₂₅(001), the HSE06 barrier for holes from amorphous HfO₂ into amorphous SiO₂, as a mean over its interfaces, is 0.54 eV (53%) under the median of 2 laboratories' measurements. "], "members": [{"member": "at a depth of 3.1 Å (Si77, which was bonded to four Si)", "HSE06": 0.93, "HISS": 1.21, "TASK": 0.84, "r²SCAN": 0.64}, {"member": "at a depth of 7.3 Å (Si52, which was bonded to two Ge and two Si)", "note": "In HSE06 these two charges are never the lowest together. In HSE06's charge −2 the passivant isn't bonded to B290, as it is in the rest. A level between the two sorts moves the passivant, which may have a barrier.", "HSE06": 1.17, "HISS": 1.45, "TASK": 1.11, "r²SCAN": 0.88}], "agreement": {"margin": 0.05, "HISS against HSE06": {"on_each_member's_sign": {"agree": 2, "disagree": 0}, "on_each_pair's_order": {"agree": 1, "disagree": 0}, "mean_difference": 0.28, "mean_absolute_difference_as_percent_of_the_mean_size": 26.7, "mean_absolute_difference_in_changes_between_members_as_percent_of_their_mean_size": 0.0}, "TASK against HSE06": {"on_each_member's_sign": {"agree": 2, "disagree": 0}, "on_each_pair's_order": {"agree": 1, "disagree": 0}, "mean_difference": -0.075, "mean_absolute_difference_as_percent_of_the_mean_size": 7.1, "mean_absolute_difference_in_changes_between_members_as_percent_of_their_mean_size": 12.5}, "r²SCAN against HSE06": {"on_each_member's_sign": {"agree": 2, "disagree": 0}, "on_each_pair's_order": {"agree": 1, "disagree": 0}, "mean_difference": -0.29, "mean_absolute_difference_as_percent_of_the_mean_size": 27.6, "mean_absolute_difference_in_changes_between_members_as_percent_of_their_mean_size": 0.0}}}]}